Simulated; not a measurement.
{"formula": "K(NH3)2Br", "space_group": "C2/c", "property": "band gap", "method": {"name": "HSE06, without phonons or spin–orbit coupling, but for the values that name the coupling", "program": "dft"}, "notes": ["Coordinates of k are in the reciprocal axes of the conventional cell."], "values": {"band_gap_eV": 5.36, "gap_type": "direct", "valence_top_at": "Γ", "conduction_bottom_at": "Γ", "least_direct_gap_eV": 5.36, "band_gap_with_spin_orbit_eV": 5.27}, "structure": {"cell": {"a": 6.251, "b": 13.63, "c": 6.646, "beta": 118}, "sites": [["K", "4e", 0, 0.0236, 0.25], ["N", "8f", 0.1893, 0.1508, 0.6425], ["H", "8f", 0.0944, 0.2141, 0.6217], ["H", "8f", 0.1925, 0.3364, 0.4197], ["H", "8f", 0.207, 0.3567, 0.1853], ["Br", "4e", 0, 0.6048, 0.25]], "relaxed_in": "r²SCAN+rVV10", "starting_structure": "a calculated one from the Alexandria database"}, "ground_state": {"method": "r²SCAN+rVV10", "program": "dft", "energy_above_hull_meV_per_atom": 18, "band_gap_eV": 4.59, "magnetic_order": "none"}, "notes_on_the_results": {"notes": ["The valence bands are as high at a point near k = (0.11, 0, 0.18), to within 0.01 eV.", "The gap with spin–orbit coupling is HSE06's, less the 0.09 eV that the coupling takes from the gap in r²SCAN on this structure."], "on_the_method": {"known_error": "In our tests on ten ionic halides to which it gave 4 to 6 eV, HSE06 was 1.1 to 2.6 eV narrower than the measured band gap."}}, "run_times": {"this_property": ["HSE06 single point with band energies (20 atoms, 3×3×3 k-mesh, bands at 7 k-points): 8 s on 16 vCPUs (AMD EPYC).", "r²SCAN single point (20 atoms, 48 k-points): 11 s on 4 vCPUs (Intel Xeon).", "r²SCAN single point (20 atoms, 192 k-points): 9 s on 16 vCPUs (Intel Xeon).", "r²SCAN single point with band energies (20 atoms, 48 k-points, bands at 97 k-points): 20 s on 16 vCPUs (Intel Xeon).", "r²SCAN single point with band energies (20 atoms, 48 k-points, bands at 15 k-points): 11 s on 4 vCPUs (Intel Xeon).", "r²SCAN+SOC single point with band energies (20 atoms, 48 k-points, with a search for the band edges over many further k-points): 5 s on 16 vCPUs (AMD EPYC).", "Together these used 13 vCPU-minutes.", "Of these, the runs added for a study of the band edges with spin–orbit coupling (methods run: r²SCAN, r²SCAN+SOC) used 11 vCPU-minutes.", "A calculation may also rest on runs that weren't added for it."]}}